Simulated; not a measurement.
{"formula": "RuRh2Ga4", "space_group": "I4/mmm", "property": "optical response and colour of a metal", "method": {"name": "r²SCAN", "program": "dft", "known_error": "In our tests on 21 metals, its reflectance near 633 nm missed the measured one by 4 percentage points in the median, but by 19 to 28 in copper, TiN and AuAl₂, and in an earlier test by 38 in VN."}, "notes": ["The spectrum is that of independent particles, without local fields or spin–orbit coupling. The free electrons' damping isn't calculated, but taken as 0.1 eV. The transitions between bands are smeared by 0.1 eV, and their lifetimes, which would smooth peaks and dips, are left out.", "A reflectance is a flat surface's at normal incidence, and the colour is that of its mirror reflection in daylight. They and ε are means over polarisations. The film is free-standing and has that mean ε, and the sunlight is AM1.5G. The sphere is far smaller than the wavelength, and a value for a range is a mean over photon energy.", "The lowest plasmon is taken as the first energy at which ε₁ rises through zero with an ε₂ under 2, or under 5 if that zero is sharp. The strongest peak of energy loss can lie far higher. Over 8 eV ε₁ often grazes zero, so the plasmon can be many eV wide, and another zero could have counted. Its energy hasn't been tested against measurement."], "structure": {"cell": {"a": 5.904, "c": 5.979}, "sites": [["Ru", "2a", 0, 0, 0], ["Rh", "4c", 0, 0.5, 0], ["Ga", "8f", 0.25, 0.25, 0.25]], "relaxed_in": "r²SCAN", "starting_structure": "a calculated one from the Alexandria database"}, "values": {"unscreened_plasma_energy_of_free_electrons_eV": 4.37, "least_unscreened_plasma_energy_over_polarisations_eV": 3.93, "polarisation_of_plasmon_and_onset": "along c", "lowest_plasmon_eV": 18.43, "interband_onset_eV": null, "reflectance_percent": {"450 nm": 54, "550 nm": 55, "633 nm": 54, "650 nm": 54}, "permittivity_at_633_nm": {"ε1": 1.1, "ε2": 18}, "interband_ε2": {"0.5 eV": 33, "0.75 eV": 39, "1 eV": 40, "1.25 eV": 19, "1.5 eV": 21, "2 eV": 18, "3 eV": 11, "5 eV": 5.6}, "colour_CIELAB": {"L*": 79, "a*": -1, "b*": 1, "C*": 2}, "sunlight_absorbed_by_an_opaque_piece_percent": 42, "daylight_through_a_10_nm_film_percent": 23, "width_of_hyperbolic_range_eV": 0.0, "absorption_of_a_small_sphere_in_water_um2_per_um3": {"400 to 700 nm": 18, "700 to 1350 nm": 6.0}, "mean_interband_ε2_from_800_to_2500_nm": 31}, "ground_state": {"method": "r²SCAN", "program": "dft", "energy_above_hull_meV_per_atom": 54, "magnetic_order": "none"}, "notes_on_the_results": {"notes": ["The free electrons' plasma energy is 4.37 eV (3.9 across c and 5.1 along c). The plasmon is given for light polarised along c, where the crystal conducts best. That polarisation's ε₁ first rises through zero at 3.67 eV, but with an ε₂ of 5.5 that is too damped to count as a plasmon. The lowest zero that is sharp, or has little loss, is the plasmon at 18.43 eV.", "Up to 8 eV, the mean ε₂ of the transitions between bands has local peaks of 45 at 0.9 eV and 12 at 6.1 eV. For light polarised along c, the ε₂ of the transitions between bands is already over 1 at 0.3 eV, the lowest energy that is looked at, so no onset is given. A clear window, in which it stays under 1 just above the plasmon, is looked for only where the plasmon lies under 5 eV.", "At 633 nm, by axis, ε is 6.1 + 19i across c and −8.7 + 16i along c. Depending on the polarisation, it reflects 49% across c and 63% along c, a contrast of 14 points.", "Between 0.5 and 5 eV, a small sphere of it in water absorbs with its most prominent peak at 3.79 eV, where its cross-section for each volume is 54 μm² per μm³ and ε is −0.96 + 6.1i for the polarisation that absorbs most. The sphere's plasmon needs ε₁ near −3.5 and a small ε₂.", "From 1.36 eV to 2.30 eV, ε₁ is negative for one polarisation and positive for another, and that is the widest of several such stretches. But to count as hyperbolic it has to be larger in size than ε₂ in both, and no such range is 0.05 eV wide. Within that stretch it comes nearest at 2.00 eV, where ε is 6.4 + 19i across c and −8.0 + 15i along c."]}, "run_times": {"this_property": ["r²SCAN single point with independent-particle optics (7 atoms, 576 k-points, 288-point k-mesh for the optics, 101 bands, k·p interpolation between the k-points): 49 s on 4 vCPUs (AMD EPYC)."]}}